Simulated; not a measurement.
{"formula": "Fe2Ni5Si", "space_group": "Pbam", "property": "electric field gradients and quadrupole couplings", "method": {"name": "r²SCAN", "program": "our DFT code", "known_error": "In our tests on 74 crystals, none a known magnet or with a U, 83 quadrupole couplings lay typically 10% from the measured ones, but small ones can be far off, and in four salts with nearly degenerate d orbitals Fe's Mössbauer splittings were mostly 1.6 to 3 times too large."}, "notes": ["The gradients are for atoms at rest. Vzz is the tensor's principal value of largest size. A coupling is the size of eQVzz/h, for the isotope's tabulated quadrupole moment Q (Stone, IAEA, INDC(NDS)-0833, 2021). A site's number counts its element's sites in the structure's order.", "The gradients are those of the magnetic state, whose order, uneven filling of the orbitals or slight distortion can give a site a gradient or an asymmetry that the structure's symmetry forbids. Where it makes a site's atoms differ, the largest is given. An NQR line leaves out the hyperfine field of that order, which would split it.", "The remaining notes are on the crystal's structure and ground state.", "r²SCAN puts the magnetic metals Cr, Fe and Co too low in energy beside many of their compounds, so one that has been made can seem unstable, most of all where that element is among its competing phases.", "r²SCAN can give a metal moments that are too large, or that the real one lacks, and can choose the wrong order."], "caution": "Some of these results are doubtful; see the notes after them.", "structure": {"cell": {"a": 4.935, "b": 9.86, "c": 3.611}, "sites": [["Fe", "4g", 0.2141, 0.134, 0], ["Ni", "2b", 0, 0, 0.5], ["Ni", "4g", 0.2172, 0.3842, 0], ["Ni", "4h", 0.035, 0.7446, 0.5], ["Si", "2d", 0, 0.5, 0.5]], "relaxed_in": "r²SCAN", "starting_structure": "a calculated one from the Alexandria database"}, "values": {"sites": {"Fe": {"Vzz_1e21_V_per_m2": -2.36, "asymmetry": 0.17}, "Ni1": {"Vzz_1e21_V_per_m2": 2.03, "asymmetry": 0.26, "Vzz_axis": "at 31° to its shortest bond (to Si)", "isotope": "61Ni", "quadrupole_coupling_size_MHz": 7.94, "highest_NQR_line_MHz": 4.02}, "Ni2": {"Vzz_1e21_V_per_m2": 2.09, "asymmetry": 0.31, "Vzz_axis": "along c", "isotope": "61Ni", "quadrupole_coupling_size_MHz": 8.17, "highest_NQR_line_MHz": 4.15}, "Ni3": {"Vzz_1e21_V_per_m2": 1.29, "asymmetry": 0.33, "Vzz_axis": "at 30° to its shortest bond (to Si)", "isotope": "61Ni", "quadrupole_coupling_size_MHz": 5.07, "highest_NQR_line_MHz": 2.58}, "Si": {"Vzz_1e21_V_per_m2": 0.64, "asymmetry": 0.51}}}, "ground_state": {"method": "r²SCAN", "program": "our DFT code", "energy_above_hull_meV_per_atom": 78, "magnetic_order": "ferromagnetic", "kind_of_order_is_decided_in_this_method": false}, "notes_on_the_results": {"notes": ["By Löwdin's projections, Ni1's d orbitals hold 8.83 electrons, and dxy + dx²−y² − (dxz + dyz)/2 − dz² is +0.04, with z along the axis of Vzz; Ni2's d orbitals hold 8.84 electrons, and dxy + dx²−y² − (dxz + dyz)/2 − dz² is +0.05, with z along the axis of Vzz; Ni3's d orbitals hold 8.83 electrons, and dxy + dx²−y² − (dxz + dyz)/2 − dz² is +0.02, with z along the axis of Vzz. These counts move charge from anions to cations, so they compare only between sites with like neighbours, and to about 0.03 electron. A positive imbalance makes Vzz more positive, but uneven p orbitals, which aren't counted, often outweigh it.", "The gradient at Ni1, Ni2 and Ni3 is less sure than the known error says. In our repeats of gradients over 0.3 × 10²¹ V/m² that passed our other checks, our DFT code's and VASP's sizes differed by over a quarter at 17 of 48 sites of Ni and 12 of 44 of Ir, against 4% of all others.", "At Fe and Si, a coarser mesh of k-points may change the gradient by up to a quarter, or by 0.04 × 10²¹ V/m² where it is small.", "The remaining notes are on the crystal's structure and ground state.", "The magnetic order is undecided, since the lowest states are too close to rank with confidence."]}, "run_times": {"this_property": ["Our DFT code, r²SCAN single point with electric field gradients, 2 runs (16 atoms, spin-polarised): 2.2 min (512 k-points) and 3.4 min (1,080 k-points) on 16 vCPUs (Intel Xeon).", "Our DFT code, r²SCAN single point (16 atoms, 512 k-points, spin-polarised): 1.8 min on 16 vCPUs (Intel Xeon).", "Together these used 2.0 vCPU-hours."]}}